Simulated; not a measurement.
{"formula": "VNi9Sb2", "space_group": "P4/mmm", "property": "Bader charges", "method": {"name": "r²SCAN, with Bader's analysis of the density", "program": "our DFT code", "known_error": "In our tests on over 100 crystals, our DFT code's and VASP's mean charges of an element differed by 0.01 e in the median, and by about 0.3 e at most, in perchlorates, where our DFT code's match a calculation with all the electrons."}, "notes": ["Sites are numbered by element in the order of the structure's list, and are given only where an element's atoms differ by 0.05 e or more.", "A Bader charge is not an oxidation state: in a salt it's usually smaller, and in an alloy it also counts how the atoms share the space.", "Our own script averages the atoms' charges, and gives any maximum of the density on a bond between two like atoms of a non-metal or metalloid to those atoms.", "Electrons between the atoms, as in an electride, count as an atom's unless the density has a maximum there.", "The values leave out spin–orbit coupling."], "caution": "The crystal's structure or ground state is in some doubt; see the notes after the results.", "structure": {"cell": {"a": 3.641, "c": 10.899}, "sites": [["V", "1a", 0, 0, 0], ["Ni", "1c", 0.5, 0.5, 0], ["Ni", "2e", 0, 0.5, 0.5], ["Ni", "2h", 0.5, 0.5, 0.3264], ["Ni", "4i", 0, 0.5, 0.1516], ["Sb", "2g", 0, 0, 0.3282]], "relaxed_in": "r²SCAN", "starting_structure": "a calculated one from the Alexandria database"}, "values": {"mean_charges_e": {"V": 1.16, "Ni": -0.19, "Sb": 0.26}, "charges_of_unlike_sites_e": {"Ni1": -0.3, "Ni2": -0.09, "Ni3": -0.12, "Ni4": -0.24}, "mean_basin_volumes_Å3": {"V": 9.2, "Ni": 11.4, "Sb": 16.4}}, "ground_state": {"method": "r²SCAN", "program": "our DFT code", "energy_above_hull_meV_per_atom": 41, "magnetic_order": "antiferromagnetic", "kind_of_order_is_decided_in_this_method": false}, "notes_on_the_results": {"notes": ["The remaining notes are on the crystal's structure and ground state.", "The magnetic order is undecided, since the lowest states are too close to rank with confidence. DFT often gives a metal weak moments that the real one lacks, so this one's may not be real."]}, "run_times": {"this_property": ["Our DFT code, r²SCAN single point with Bader charges (24 atoms, 392 k-points, spin-polarised): 2.2 min on 16 vCPUs (Intel Xeon)."]}}